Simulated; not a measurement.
{"material": "amorphous Hf₁O₁.₂₂N₀.₅₂ on GaN", "family": "amorphous insulators on GaN and silicon carbide", "design": {"channel": "GaN", "host": "Hf", "guest": null, "share": 0.4, "nitrogen": 0.3}, "what": "one periodic stack of amorphous Hf₁O₁.₂₂N₀.₅₂ and GaN(0001), with two interfaces", "formula": "Ga120Hf40H18N144O53", "method": "Quenched from the melt with the learned potential PET-MAD, and partly relaxed in r²SCAN with the channel's inner planes held. The barriers use this stack's line-up, HSE06 edges for the channel, and dielectric-dependent PBE0 edges for the vibrating glass. The channel is two mirrored halves, whose backs are capped with hydrogen and face each other across a gap.", "check_against_measurements": {"summary": "Barriers for holes were compared with 18 photoemission values from three groups, mostly of simple oxides on GaN. A change of insulator within one group's values was 0.63 eV off, against 1.03 eV for predicting no change, but among the metal oxides alone it was hardly better than predicting no change. Barriers for electrons failed the same check (1.6 eV off, no better than no change), and oxynitrides, the interface's own dipole and the other properties are unchecked.", "properties": {"barrier for holes": {"bar": "missed, with an error in a change of 0.63 eV, where 0.5 was allowed and predicting no change gives 1.03", "least_change_taken_as_resolved": "0.65 eV"}}, "failed": {"barrier for electrons": "an error in a change of 1.63 eV, against a bar of 0.50 and 1.60 for predicting no change"}}, "caveats": ["The hybrid's gaps of these glasses can miss those of real films by about 2 eV either way. Silica's is 9.9 eV against a measured 8.9 (Afanas'ev and Stesmans, 2000), and MgO's barriers on GaN are 2.3 eV for holes and 0.1 for electrons, against a measured 1.2 and 2.8 (Supardan and colleagues, 2019)."], "caution": "Some of these results are doubtful; see the notes after them.", "against_photoemission": "This very pair wasn't compared. In the check's HfO₂ on GaN, the barrier for holes is 0.31 eV above the median of 2 series of measurements (whose values span 1.3 eV). Nitrogen moves the valence edge, and this design may miss by another amount.", "quench_ps": 13.8, "barriers_ev": {"electrons": 1.401, "holes": -0.248}, "r2scan_gap_at_one_k_point_ev": 1.74, "largest_force_left_ev_angstrom": 0.098, "structure_from_learned_potential": {"lattice_angstrom": [[9.567, 5.524, 0.0], [-9.567, 5.524, 0.0], [0.0, 0.0, 44.92]], "sites_fractional": [["Ga", 0.9978, 0.4935, 0.6249], ["Ga", 0.166, 0.8307, 0.6274], ["Ga", 0.0033, 0.0013, 0.6234], ["Ga", 0.1652, 0.3319, 0.6243], ["Ga", 0.3335, 0.6677, 0.6245], ["Ga", 0.3324, 0.1637, 0.6217], ["Ga", 0.4951, 0.5001, 0.6222], ["Ga", 0.6678, 0.8357, 0.6241], ["Ga", 0.4984, 0.9982, 0.6259], ["Ga", 0.6645, 0.3325, 0.6247], ["Ga", 0.8315, 0.6643, 0.6243], ["Ga", 0.831, 0.1657, 0.6234], ["N", 0.1636, 0.6639, 0.6117], ["N", 0.332, 0.9942, 0.6107], ["N", 0.1678, 0.1676, 0.6091], ["N", 0.3285, 0.5003, 0.6093], ["N", 0.5006, 0.835, 0.6108], ["N", 0.4996, 0.334, 0.61], ["N", 0.6664, 0.668, 0.6101], ["N", 0.8348, 0.0001, 0.6104], ["N", 0.6625, 0.1644, 0.6108], ["N", 0.8323, 0.4974, 0.6106], ["N", 0.0006, 0.8312, 0.6109], ["N", 0.998, 0.3299, 0.6096], ["Ga", 0.166, 0.6665, 0.5675], ["Ga", 0.3329, 0.9981, 0.5669], ["Ga", 0.1666, 0.1671, 0.5661], ["Ga", 0.3322, 0.5, 0.5663], ["Ga", 0.5, 0.8337, 0.5669], ["Ga", 0.5005, 0.3336, 0.5663], ["Ga", 0.6672, 0.6673, 0.5665], ["Ga", 0.8338, 0.0, 0.5666], ["Ga", 0.6657, 0.1662, 0.5669], ["Ga", 0.8334, 0.4996, 0.5669], ["Ga", 0.0007, 0.833, 0.5672], ["Ga", 0.0001, 0.3332, 0.5665], ["N", 0.0, 0.5, 0.5525], ["N", 0.1667, 0.8333, 0.5525], ["N", 0.0, 0.0, 0.5525], ["N", 0.1667, 0.3333, 0.5525], ["N", 0.3333, 0.6667, 0.5525], ["N", 0.3333, 0.1667, 0.5525], ["N", 0.5, 0.5, 0.5525], ["N", 0.6667, 0.8333, 0.5525], ["N", 0.5, 0.0, 0.5525], ["N", 0.6667, 0.3333, 0.5525], ["N", 0.8333, 0.6667, 0.5525], ["N", 0.8333, 0.1667, 0.5525], ["Ga", 0.0, 0.5, 0.509], ["Ga", 0.1667, 0.8333, 0.509], ["Ga", 0.0, 0.0, 0.509], ["Ga", 0.1667, 0.3333, 0.509], ["Ga", 0.3333, 0.6667, 0.509], ["Ga", 0.3333, 0.1667, 0.509], ["Ga", 0.5, 0.5, 0.509], ["Ga", 0.6667, 0.8333, 0.509], ["Ga", 0.5, 0.0, 0.509], ["Ga", 0.6667, 0.3333, 0.509], ["Ga", 0.8333, 0.6667, 0.509], ["Ga", 0.8333, 0.1667, 0.509], ["N", 0.1667, 0.6667, 0.4947], ["N", 0.3333, 1.0, 0.4947], ["N", 0.1667, 0.1667, 0.4947], ["N", 0.3333, 0.5, 0.4947], ["N", 0.5, 0.8333, 0.4947], ["N", 0.5, 0.3333, 0.4947], ["N", 0.6667, 0.6667, 0.4947], ["N", 0.8333, 1.0, 0.4947], ["N", 0.6667, 0.1667, 0.4947], ["N", 0.8333, 0.5, 0.4947], ["N", 0.0, 0.8333, 0.4947], ["N", 1.0, 0.3333, 0.4947], ["Ga", 0.1667, 0.6667, 0.4512], ["Ga", 0.3333, 1.0, 0.4512], ["Ga", 0.1667, 0.1667, 0.4512], ["Ga", 0.3333, 0.5, 0.4512], ["Ga", 0.5, 0.8333, 0.4512], ["Ga", 0.5, 0.3333, 0.4512], ["Ga", 0.6667, 0.6667, 0.4512], ["Ga", 0.8333, 1.0, 0.4512], ["Ga", 0.6667, 0.1667, 0.4512], ["Ga", 0.8333, 0.5, 0.4512], ["Ga", 0.0, 0.8333, 0.4512], ["Ga", 1.0, 0.3333, 0.4512], ["N", 0.0, 0.5, 0.4369], ["N", 0.1667, 0.8333, 0.4369], ["N", 0.0, 0.0, 0.4369], ["N", 0.1667, 0.3333, 0.4369], ["N", 0.3333, 0.6667, 0.4369], ["N", 0.3333, 0.1667, 0.4369], ["N", 0.5, 0.5, 0.4369], ["N", 0.6667, 0.8333, 0.4369], ["N", 0.5, 0.0, 0.4369], ["N", 0.6667, 0.3333, 0.4369], ["N", 0.8333, 0.6667, 0.4369], ["N", 0.8333, 0.1667, 0.4369], ["Ga", 0.0, 0.5, 0.3933], ["Ga", 0.1667, 0.8333, 0.3933], ["Ga", 0.0, 0.0, 0.3933], ["Ga", 0.1667, 0.3333, 0.3933], ["Ga", 0.3333, 0.6667, 0.3933], ["Ga", 0.3333, 0.1667, 0.3933], ["Ga", 0.5, 0.5, 0.3933], ["Ga", 0.6667, 0.8333, 0.3933], ["Ga", 0.5, 0.0, 0.3933], ["Ga", 0.6667, 0.3333, 0.3933], ["Ga", 0.8333, 0.6667, 0.3933], ["Ga", 0.8333, 0.1667, 0.3933], ["N", 0.1667, 0.6667, 0.3791], ["N", 0.3333, 1.0, 0.3791], ["N", 0.1667, 0.1667, 0.3791], ["N", 0.3333, 0.5, 0.3791], ["N", 0.5, 0.8333, 0.3791], ["N", 0.5, 0.3333, 0.3791], ["N", 0.6667, 0.6667, 0.3791], ["N", 0.8333, 1.0, 0.3791], ["N", 0.6667, 0.1667, 0.3791], ["N", 0.8333, 0.5, 0.3791], ["N", 0.0, 0.8333, 0.3791], ["N", 1.0, 0.3333, 0.3791], ["H", 0.3333, 1.0, 0.3564], ["H", 0.1667, 0.1667, 0.3564], ["H", 0.3333, 0.5, 0.3564], ["H", 0.5, 0.8333, 0.3564], ["H", 0.6667, 0.6667, 0.3564], ["H", 0.6667, 0.1667, 0.3564], ["H", 0.8333, 0.5, 0.3564], ["H", 0.0, 0.8333, 0.3564], ["H", 1.0, 0.3333, 0.3564], ["Ga", 0.0039, 0.5053, 0.0003], ["Ga", 0.1671, 0.8314, 0.9994], ["Ga", 0.9972, 0.9989, 0.9984], ["Ga", 0.1658, 0.3321, 0.0076], ["Ga", 0.3363, 0.6701, 0.002], ["Ga", 0.3332, 0.1707, 0.9984], ["Ga", 0.4993, 0.4956, 0.9999], ["Ga", 0.6649, 0.8296, 0.0045], ["Ga", 0.5036, 0.007, 0.9984], ["Ga", 0.6727, 0.3353, 0.9996], ["Ga", 0.8312, 0.6651, 0.9995], ["Ga", 0.8256, 0.1592, 0.0018], ["N", 0.1693, 0.6681, 0.0151], ["N", 0.3322, 0.0016, 0.013], ["N", 0.1642, 0.1643, 0.0144], ["N", 0.3339, 0.5, 0.0149], ["N", 0.5002, 0.8391, 0.0146], ["N", 0.5031, 0.3324, 0.0135], ["N", 0.6635, 0.6604, 0.0153], ["N", 0.8337, 0.9973, 0.0159], ["N", 0.6651, 0.169, 0.0154], ["N", 0.8367, 0.5008, 0.0147], ["N", 0.0008, 0.8337, 0.0128], ["N", 0.997, 0.3322, 0.0129], ["Ga", 0.1668, 0.6674, 0.0583], ["Ga", 0.3335, 0.0001, 0.0569], ["Ga", 0.1664, 0.164, 0.0584], ["Ga", 0.3354, 0.5015, 0.0589], ["Ga", 0.5001, 0.8354, 0.0582], ["Ga", 0.5007, 0.3329, 0.0573], ["Ga", 0.6668, 0.6651, 0.0584], ["Ga", 0.8343, 0.9999, 0.0586], ["Ga", 0.6654, 0.1668, 0.0582], ["Ga", 0.8332, 0.5, 0.0578], ["Ga", 0.0001, 0.8333, 0.057], ["Ga", 0.9979, 0.3334, 0.0584], ["N", 0.0, 0.5, 0.0721], ["N", 0.1667, 0.8333, 0.0721], ["N", 0.0, 0.0, 0.0721], ["N", 0.1667, 0.3333, 0.0721], ["N", 0.3333, 0.6667, 0.0721], ["N", 0.3333, 0.1667, 0.0721], ["N", 0.5, 0.5, 0.0721], ["N", 0.6667, 0.8333, 0.0721], ["N", 0.5, 0.0, 0.0721], ["N", 0.6667, 0.3333, 0.0721], ["N", 0.8333, 0.6667, 0.0721], ["N", 0.8333, 0.1667, 0.0721], ["Ga", 0.0, 0.5, 0.1156], ["Ga", 0.1667, 0.8333, 0.1156], ["Ga", 0.0, 0.0, 0.1156], ["Ga", 0.1667, 0.3333, 0.1156], ["Ga", 0.3333, 0.6667, 0.1156], ["Ga", 0.3333, 0.1667, 0.1156], ["Ga", 0.5, 0.5, 0.1156], ["Ga", 0.6667, 0.8333, 0.1156], ["Ga", 0.5, 0.0, 0.1156], ["Ga", 0.6667, 0.3333, 0.1156], ["Ga", 0.8333, 0.6667, 0.1156], ["Ga", 0.8333, 0.1667, 0.1156], ["N", 0.1667, 0.6667, 0.1299], ["N", 0.3333, 1.0, 0.1299], ["N", 0.1667, 0.1667, 0.1299], ["N", 0.3333, 0.5, 0.1299], ["N", 0.5, 0.8333, 0.1299], ["N", 0.5, 0.3333, 0.1299], ["N", 0.6667, 0.6667, 0.1299], ["N", 0.8333, 1.0, 0.1299], ["N", 0.6667, 0.1667, 0.1299], ["N", 0.8333, 0.5, 0.1299], ["N", 0.0, 0.8333, 0.1299], ["N", 1.0, 0.3333, 0.1299], ["Ga", 0.1667, 0.6667, 0.1735], ["Ga", 0.3333, 1.0, 0.1735], ["Ga", 0.1667, 0.1667, 0.1735], ["Ga", 0.3333, 0.5, 0.1735], ["Ga", 0.5, 0.8333, 0.1735], ["Ga", 0.5, 0.3333, 0.1735], ["Ga", 0.6667, 0.6667, 0.1735], ["Ga", 0.8333, 1.0, 0.1735], ["Ga", 0.6667, 0.1667, 0.1735], ["Ga", 0.8333, 0.5, 0.1735], ["Ga", 0.0, 0.8333, 0.1735], ["Ga", 1.0, 0.3333, 0.1735], ["N", 0.0, 0.5, 0.1877], ["N", 0.1667, 0.8333, 0.1877], ["N", 0.0, 0.0, 0.1877], ["N", 0.1667, 0.3333, 0.1877], ["N", 0.3333, 0.6667, 0.1877], ["N", 0.3333, 0.1667, 0.1877], ["N", 0.5, 0.5, 0.1877], ["N", 0.6667, 0.8333, 0.1877], ["N", 0.5, 0.0, 0.1877], ["N", 0.6667, 0.3333, 0.1877], ["N", 0.8333, 0.6667, 0.1877], ["N", 0.8333, 0.1667, 0.1877], ["Ga", 0.0, 0.5, 0.2313], ["Ga", 0.1667, 0.8333, 0.2313], ["Ga", 0.0, 0.0, 0.2313], ["Ga", 0.1667, 0.3333, 0.2313], ["Ga", 0.3333, 0.6667, 0.2313], ["Ga", 0.3333, 0.1667, 0.2313], ["Ga", 0.5, 0.5, 0.2313], ["Ga", 0.6667, 0.8333, 0.2313], ["Ga", 0.5, 0.0, 0.2313], ["Ga", 0.6667, 0.3333, 0.2313], ["Ga", 0.8333, 0.6667, 0.2313], ["Ga", 0.8333, 0.1667, 0.2313], ["N", 0.1667, 0.6667, 0.2455], ["N", 0.3333, 1.0, 0.2455], ["N", 0.1667, 0.1667, 0.2455], ["N", 0.3333, 0.5, 0.2455], ["N", 0.5, 0.8333, 0.2455], ["N", 0.5, 0.3333, 0.2455], ["N", 0.6667, 0.6667, 0.2455], ["N", 0.8333, 1.0, 0.2455], ["N", 0.6667, 0.1667, 0.2455], ["N", 0.8333, 0.5, 0.2455], ["N", 0.0, 0.8333, 0.2455], ["N", 1.0, 0.3333, 0.2455], ["H", 0.3333, 1.0, 0.2682], ["H", 0.1667, 0.1667, 0.2682], ["H", 0.3333, 0.5, 0.2682], ["H", 0.5, 0.8333, 0.2682], ["H", 0.6667, 0.6667, 0.2682], ["H", 0.6667, 0.1667, 0.2682], ["H", 0.8333, 0.5, 0.2682], ["H", 0.0, 0.8333, 0.2682], ["H", 1.0, 0.3333, 0.2682], ["O", 0.8701, 0.6561, 0.8994], ["O", 0.7943, 0.1215, 0.9116], ["O", 0.9154, 0.3901, 0.7221], ["Hf", 0.6657, 0.4927, 0.8101], ["Hf", 0.7284, 0.7094, 0.8837], ["Hf", 0.3976, 0.03, 0.8731], ["N", 0.8966, 0.5362, 0.775], ["N", 0.4925, 0.5653, 0.7182], ["Hf", 0.3213, 0.5131, 0.69], ["O", 0.165, 0.8246, 0.6694], ["N", 0.0058, 0.2099, 0.8696], ["N", 0.5974, 0.0581, 0.8693], ["Hf", 0.6577, 0.6748, 0.6871], ["Hf", 0.3574, 0.8482, 0.7993], ["N", 0.1992, 0.3218, 0.8142], ["N", 0.4621, 0.7344, 0.7965], ["O", 0.6569, 0.3294, 0.6666], ["Hf", 0.6729, 0.8976, 0.808], ["O", 0.029, 0.4633, 0.844], ["N", 0.622, 0.8235, 0.9057], ["O", 0.6265, 0.8098, 0.8507], ["O", 0.1923, 0.826, 0.9573], ["O", 0.0351, 0.0097, 0.6643], ["N", 0.6907, 0.4528, 0.7251], ["Hf", 0.1373, 0.4352, 0.8761], ["O", 0.396, 0.2733, 0.7114], ["O", 0.0295, 0.5384, 0.9592], ["Hf", 0.4213, 0.3288, 0.9242], ["Hf", 0.6692, 0.9994, 0.6958], ["Hf", 0.9492, 0.4283, 0.8021], ["O", 0.4828, 0.5243, 0.6625], ["O", 0.7884, 0.0949, 0.8297], ["N", 0.0596, 0.5521, 0.8994], ["Hf", 0.8676, 0.5264, 0.9345], ["N", 0.3207, 0.1821, 0.957], ["O", 0.2134, 0.9987, 0.8981], ["Hf", 0.3736, 0.5172, 0.814], ["Hf", 0.9156, 0.9821, 0.7457], ["Hf", 0.9775, 0.2909, 0.6916], ["N", 0.1385, 0.0702, 0.8416], ["O", 0.7134, 0.3457, 0.9582], ["O", 0.9692, 0.0042, 0.9582], ["Hf", 0.7347, 0.3174, 0.7498], ["Hf", 0.211, 0.9804, 0.7539], ["Hf", 0.9973, 0.8328, 0.6904], ["N", 0.2412, 0.7958, 0.7595], ["N", 0.6476, 0.6011, 0.7747], ["N", 0.0946, 0.0137, 0.7207], ["O", 0.0203, 0.7103, 0.838], ["O", 0.2541, 0.2908, 0.9006], ["N", 0.1621, 0.328, 0.6667], ["O", 0.345, 0.6646, 0.9609], ["O", 0.6716, 0.8463, 0.6665], ["Hf", 0.1959, 0.1729, 0.6897], ["Hf", 0.4933, 0.1779, 0.6923], ["O", 0.7707, 0.1108, 0.9634], ["O", 0.5544, 0.0065, 0.7996], ["Hf", 0.6644, 0.1941, 0.9261], ["N", 0.5138, 0.8411, 0.7201], ["N", 0.9835, 0.1346, 0.7778], ["O", 0.75, 0.6186, 0.8474], ["O", 0.77, 0.3919, 0.8339], ["Hf", 0.0064, 0.1453, 0.8239], ["Hf", 0.6473, 0.1738, 0.8276], ["O", 0.2457, 0.9718, 0.8012], ["Hf", 0.441, 0.7701, 0.8748], ["Hf", 0.7695, 0.0247, 0.8736], ["Hf", 0.32, 0.2075, 0.8141], ["Hf", 0.8358, 0.4977, 0.6904], ["O", 0.1578, 0.3165, 0.7199], ["O", 0.8728, 0.9192, 0.8241], ["O", 0.9697, 0.4518, 0.6662], ["O", 0.3345, 0.1502, 0.6629], ["Hf", 0.5327, 0.7062, 0.7527], ["Hf", 0.8357, 0.6664, 0.7509], ["O", 0.3702, 0.4892, 0.7678], ["O", 0.502, 0.0422, 0.9572], ["O", 0.7163, 0.8832, 0.7663], ["O", 0.6518, 0.8045, 0.9636], ["Hf", 0.0891, 0.6045, 0.7454], ["N", 0.9893, 0.8565, 0.7718], ["N", 0.8229, 0.6573, 0.667], ["O", 0.7908, 0.2515, 0.788], ["O", 0.8631, 0.097, 0.7158], ["O", 0.3308, 0.6057, 0.9072], ["O", 0.4574, 0.1563, 0.8371], ["O", 0.568, 0.5494, 0.9057], ["O", 0.3183, 0.5756, 0.853], ["Hf", 0.504, 0.659, 0.9352], ["O", 0.8892, 0.9364, 0.8946], ["O", 0.3438, 0.6819, 0.6661], ["N", 0.4797, 0.1821, 0.9089], ["O", 0.1049, 0.4619, 0.7745], ["O", 0.64, 0.16, 0.7189], ["Hf", 0.1658, 0.3017, 0.7663], ["O", 0.8192, 0.1583, 0.6648], ["Hf", 0.3346, 0.8175, 0.7009], ["Hf", 0.2084, 0.6755, 0.9307], ["Hf", 0.3223, 0.0197, 0.9379], ["O", 0.776, 0.3757, 0.9021], ["O", 0.5004, 1.0, 0.6698], ["Hf", 0.9118, 0.5499, 0.8659], ["O", 0.4727, 0.4824, 0.9585], ["O", 0.35, 0.8549, 0.9053], ["O", 0.5894, 0.3195, 0.7792], ["O", 0.2231, 0.6027, 0.7145], ["O", 0.8187, 0.6401, 0.9596], ["O", 0.3458, 0.0009, 0.7174], ["N", 0.4734, 0.4154, 0.8252], ["Hf", 0.0339, 0.8739, 0.8167], ["Hf", 0.7956, 0.9707, 0.9394], ["N", 0.807, 0.7912, 0.7186], ["Hf", 0.102, 0.0961, 0.8855], ["Hf", 0.4907, 0.4036, 0.7481], ["N", 0.2975, 0.2061, 0.7685], ["O", 0.3472, 0.847, 0.8455], ["N", 0.9837, 0.6715, 0.7174]]}, "structure_after_r2scan": {"lattice_angstrom": [[9.567, 5.524, 0.0], [-9.567, 5.524, 0.0], [0.0, 0.0, 44.92]], "sites_fractional": [["Ga", 0.9986, 0.494, 0.6249], ["Ga", 0.1672, 0.8315, 0.6274], ["Ga", 0.0045, 0.0019, 0.6235], ["Ga", 0.1663, 0.3325, 0.6244], ["Ga", 0.3346, 0.6684, 0.625], ["Ga", 0.3335, 0.1642, 0.6221], ["Ga", 0.496, 0.501, 0.6225], ["Ga", 0.6687, 0.8364, 0.624], ["Ga", 0.4996, 0.9992, 0.6263], ["Ga", 0.6653, 0.3329, 0.6244], ["Ga", 0.8321, 0.6646, 0.6245], ["Ga", 0.8321, 0.1665, 0.6233], ["N", 0.1647, 0.6644, 0.6117], ["N", 0.3334, 0.9951, 0.6107], ["N", 0.1692, 0.168, 0.6091], ["N", 0.3297, 0.5014, 0.6093], ["N", 0.5014, 0.8357, 0.6108], ["N", 0.5003, 0.3348, 0.61], ["N", 0.6671, 0.6687, 0.61], ["N", 0.8361, 0.0009, 0.6102], ["N", 0.6634, 0.1649, 0.6106], ["N", 0.8333, 0.4979, 0.6104], ["N", 0.0014, 0.8316, 0.6108], ["N", 0.9991, 0.3306, 0.6095], ["Ga", 0.1662, 0.6665, 0.5678], ["Ga", 0.3331, 0.9982, 0.5672], ["Ga", 0.1669, 0.1673, 0.5663], ["Ga", 0.3322, 0.5002, 0.5665], ["Ga", 0.5, 0.8339, 0.5672], ["Ga", 0.5004, 0.3338, 0.5666], ["Ga", 0.6672, 0.6673, 0.5667], ["Ga", 0.8339, 0.0001, 0.5668], ["Ga", 0.6656, 0.1661, 0.5671], ["Ga", 0.8336, 0.4998, 0.5671], ["Ga", 0.0007, 0.8329, 0.5674], ["Ga", 0.0003, 0.3333, 0.5666], ["N", 0.0, 0.5, 0.5525], ["N", 0.1667, 0.8333, 0.5525], ["N", 0.0, 0.0, 0.5525], ["N", 0.1667, 0.3333, 0.5525], ["N", 0.3333, 0.6667, 0.5525], ["N", 0.3333, 0.1667, 0.5525], ["N", 0.5, 0.5, 0.5525], ["N", 0.6667, 0.8333, 0.5525], ["N", 0.5, 0.0, 0.5525], ["N", 0.6667, 0.3333, 0.5525], ["N", 0.8333, 0.6667, 0.5525], ["N", 0.8333, 0.1667, 0.5525], ["Ga", 0.0, 0.5, 0.509], ["Ga", 0.1667, 0.8333, 0.509], ["Ga", 0.0, 0.0, 0.509], ["Ga", 0.1667, 0.3333, 0.509], ["Ga", 0.3333, 0.6667, 0.509], ["Ga", 0.3333, 0.1667, 0.509], ["Ga", 0.5, 0.5, 0.509], ["Ga", 0.6667, 0.8333, 0.509], ["Ga", 0.5, 0.0, 0.509], ["Ga", 0.6667, 0.3333, 0.509], ["Ga", 0.8333, 0.6667, 0.509], ["Ga", 0.8333, 0.1667, 0.509], ["N", 0.1667, 0.6667, 0.4947], ["N", 0.3333, 1.0, 0.4947], ["N", 0.1667, 0.1667, 0.4947], ["N", 0.3333, 0.5, 0.4947], ["N", 0.5, 0.8333, 0.4947], ["N", 0.5, 0.3333, 0.4947], ["N", 0.6667, 0.6667, 0.4947], ["N", 0.8333, 1.0, 0.4947], ["N", 0.6667, 0.1667, 0.4947], ["N", 0.8333, 0.5, 0.4947], ["N", 0.0, 0.8333, 0.4947], ["N", 1.0, 0.3333, 0.4947], ["Ga", 0.1667, 0.6667, 0.4512], ["Ga", 0.3333, 1.0, 0.4512], ["Ga", 0.1667, 0.1667, 0.4512], ["Ga", 0.3333, 0.5, 0.4512], ["Ga", 0.5, 0.8333, 0.4512], ["Ga", 0.5, 0.3333, 0.4512], ["Ga", 0.6667, 0.6667, 0.4512], ["Ga", 0.8333, 1.0, 0.4512], ["Ga", 0.6667, 0.1667, 0.4512], ["Ga", 0.8333, 0.5, 0.4512], ["Ga", 0.0, 0.8333, 0.4512], ["Ga", 1.0, 0.3333, 0.4512], ["N", 0.0, 0.5, 0.4369], ["N", 0.1667, 0.8333, 0.4369], ["N", 0.0, 0.0, 0.4369], ["N", 0.1667, 0.3333, 0.4369], ["N", 0.3333, 0.6667, 0.4369], ["N", 0.3333, 0.1667, 0.4369], ["N", 0.5, 0.5, 0.4369], ["N", 0.6667, 0.8333, 0.4369], ["N", 0.5, 0.0, 0.4369], ["N", 0.6667, 0.3333, 0.4369], ["N", 0.8333, 0.6667, 0.4369], ["N", 0.8333, 0.1667, 0.4369], ["Ga", 0.0, 0.5, 0.3933], ["Ga", 0.1667, 0.8333, 0.3933], ["Ga", 0.0, 0.0, 0.3933], ["Ga", 0.1667, 0.3333, 0.3933], ["Ga", 0.3333, 0.6667, 0.3933], ["Ga", 0.3333, 0.1667, 0.3933], ["Ga", 0.5, 0.5, 0.3933], ["Ga", 0.6667, 0.8333, 0.3933], ["Ga", 0.5, 0.0, 0.3933], ["Ga", 0.6667, 0.3333, 0.3933], ["Ga", 0.8333, 0.6667, 0.3933], ["Ga", 0.8333, 0.1667, 0.3933], ["N", 0.1667, 0.6667, 0.3791], ["N", 0.3333, 1.0, 0.3791], ["N", 0.1667, 0.1667, 0.3791], ["N", 0.3333, 0.5, 0.3791], ["N", 0.5, 0.8333, 0.3791], ["N", 0.5, 0.3333, 0.3791], ["N", 0.6667, 0.6667, 0.3791], ["N", 0.8333, 1.0, 0.3791], ["N", 0.6667, 0.1667, 0.3791], ["N", 0.8333, 0.5, 0.3791], ["N", 0.0, 0.8333, 0.3791], ["N", 1.0, 0.3333, 0.3791], ["H", 0.3333, 1.0, 0.3564], ["H", 0.1667, 0.1667, 0.3564], ["H", 0.3333, 0.5, 0.3564], ["H", 0.5, 0.8333, 0.3564], ["H", 0.6667, 0.6667, 0.3564], ["H", 0.6667, 0.1667, 0.3564], ["H", 0.8333, 0.5, 0.3564], ["H", 0.0, 0.8333, 0.3564], ["H", 1.0, 0.3333, 0.3564], ["Ga", 0.0042, 0.5065, 0.9998], ["Ga", 0.168, 0.8324, 0.9991], ["Ga", 0.9975, 0.9998, 0.9981], ["Ga", 0.1667, 0.3331, 0.0069], ["Ga", 0.3363, 0.6707, 0.0016], ["Ga", 0.3341, 0.172, 0.9978], ["Ga", 0.5001, 0.4969, 0.9995], ["Ga", 0.6654, 0.8309, 0.0039], ["Ga", 0.5043, 0.0081, 0.9979], ["Ga", 0.6735, 0.3366, 0.9993], ["Ga", 0.8316, 0.6659, 0.9992], ["Ga", 0.8261, 0.1602, 0.0015], ["N", 0.1697, 0.669, 0.015], ["N", 0.3332, 0.0026, 0.013], ["N", 0.1648, 0.1654, 0.0143], ["N", 0.3344, 0.5007, 0.0148], ["N", 0.5007, 0.8399, 0.0145], ["N", 0.5039, 0.3338, 0.0134], ["N", 0.6642, 0.6618, 0.0152], ["N", 0.834, 0.9981, 0.0159], ["N", 0.6655, 0.1699, 0.0153], ["N", 0.8373, 0.5018, 0.0147], ["N", 0.0015, 0.8345, 0.0127], ["N", 0.998, 0.3335, 0.013], ["Ga", 0.1668, 0.6676, 0.058], ["Ga", 0.3336, 0.0003, 0.0566], ["Ga", 0.1664, 0.1641, 0.0581], ["Ga", 0.3354, 0.5015, 0.0586], ["Ga", 0.5002, 0.8357, 0.0579], ["Ga", 0.5009, 0.333, 0.057], ["Ga", 0.6668, 0.6653, 0.0581], ["Ga", 0.8342, 0.9999, 0.0584], ["Ga", 0.6652, 0.1669, 0.0579], ["Ga", 0.8332, 0.5001, 0.0576], ["Ga", 0.0002, 0.8334, 0.0567], ["Ga", 0.998, 0.3335, 0.058], ["N", 0.0, 0.5, 0.0721], ["N", 0.1667, 0.8333, 0.0721], ["N", 0.0, 0.0, 0.0721], ["N", 0.1667, 0.3333, 0.0721], ["N", 0.3333, 0.6667, 0.0721], ["N", 0.3333, 0.1667, 0.0721], ["N", 0.5, 0.5, 0.0721], ["N", 0.6667, 0.8333, 0.0721], ["N", 0.5, 0.0, 0.0721], ["N", 0.6667, 0.3333, 0.0721], ["N", 0.8333, 0.6667, 0.0721], ["N", 0.8333, 0.1667, 0.0721], ["Ga", 0.0, 0.5, 0.1156], ["Ga", 0.1667, 0.8333, 0.1156], ["Ga", 0.0, 0.0, 0.1156], ["Ga", 0.1667, 0.3333, 0.1156], ["Ga", 0.3333, 0.6667, 0.1156], ["Ga", 0.3333, 0.1667, 0.1156], ["Ga", 0.5, 0.5, 0.1156], ["Ga", 0.6667, 0.8333, 0.1156], ["Ga", 0.5, 0.0, 0.1156], ["Ga", 0.6667, 0.3333, 0.1156], ["Ga", 0.8333, 0.6667, 0.1156], ["Ga", 0.8333, 0.1667, 0.1156], ["N", 0.1667, 0.6667, 0.1299], ["N", 0.3333, 1.0, 0.1299], ["N", 0.1667, 0.1667, 0.1299], ["N", 0.3333, 0.5, 0.1299], ["N", 0.5, 0.8333, 0.1299], ["N", 0.5, 0.3333, 0.1299], ["N", 0.6667, 0.6667, 0.1299], ["N", 0.8333, 1.0, 0.1299], ["N", 0.6667, 0.1667, 0.1299], ["N", 0.8333, 0.5, 0.1299], ["N", 0.0, 0.8333, 0.1299], ["N", 1.0, 0.3333, 0.1299], ["Ga", 0.1667, 0.6667, 0.1735], ["Ga", 0.3333, 1.0, 0.1735], ["Ga", 0.1667, 0.1667, 0.1735], ["Ga", 0.3333, 0.5, 0.1735], ["Ga", 0.5, 0.8333, 0.1735], ["Ga", 0.5, 0.3333, 0.1735], ["Ga", 0.6667, 0.6667, 0.1735], ["Ga", 0.8333, 1.0, 0.1735], ["Ga", 0.6667, 0.1667, 0.1735], ["Ga", 0.8333, 0.5, 0.1735], ["Ga", 0.0, 0.8333, 0.1735], ["Ga", 1.0, 0.3333, 0.1735], ["N", 0.0, 0.5, 0.1877], ["N", 0.1667, 0.8333, 0.1877], ["N", 0.0, 0.0, 0.1877], ["N", 0.1667, 0.3333, 0.1877], ["N", 0.3333, 0.6667, 0.1877], ["N", 0.3333, 0.1667, 0.1877], ["N", 0.5, 0.5, 0.1877], ["N", 0.6667, 0.8333, 0.1877], ["N", 0.5, 0.0, 0.1877], ["N", 0.6667, 0.3333, 0.1877], ["N", 0.8333, 0.6667, 0.1877], ["N", 0.8333, 0.1667, 0.1877], ["Ga", 0.0, 0.5, 0.2313], ["Ga", 0.1667, 0.8333, 0.2313], ["Ga", 0.0, 0.0, 0.2313], ["Ga", 0.1667, 0.3333, 0.2313], ["Ga", 0.3333, 0.6667, 0.2313], ["Ga", 0.3333, 0.1667, 0.2313], ["Ga", 0.5, 0.5, 0.2313], ["Ga", 0.6667, 0.8333, 0.2313], ["Ga", 0.5, 0.0, 0.2313], ["Ga", 0.6667, 0.3333, 0.2313], ["Ga", 0.8333, 0.6667, 0.2313], ["Ga", 0.8333, 0.1667, 0.2313], ["N", 0.1667, 0.6667, 0.2455], ["N", 0.3333, 1.0, 0.2455], ["N", 0.1667, 0.1667, 0.2455], ["N", 0.3333, 0.5, 0.2455], ["N", 0.5, 0.8333, 0.2455], ["N", 0.5, 0.3333, 0.2455], ["N", 0.6667, 0.6667, 0.2455], ["N", 0.8333, 1.0, 0.2455], ["N", 0.6667, 0.1667, 0.2455], ["N", 0.8333, 0.5, 0.2455], ["N", 0.0, 0.8333, 0.2455], ["N", 1.0, 0.3333, 0.2455], ["H", 0.3333, 1.0, 0.2682], ["H", 0.1667, 0.1667, 0.2682], ["H", 0.3333, 0.5, 0.2682], ["H", 0.5, 0.8333, 0.2682], ["H", 0.6667, 0.6667, 0.2682], ["H", 0.6667, 0.1667, 0.2682], ["H", 0.8333, 0.5, 0.2682], ["H", 0.0, 0.8333, 0.2682], ["H", 1.0, 0.3333, 0.2682], ["O", 0.8725, 0.6579, 0.8994], ["O", 0.7928, 0.1217, 0.9115], ["O", 0.9166, 0.3905, 0.722], ["Hf", 0.6678, 0.4927, 0.8102], ["Hf", 0.7307, 0.7117, 0.8837], ["Hf", 0.3969, 0.0305, 0.8723], ["N", 0.8976, 0.535, 0.7744], ["N", 0.4953, 0.5653, 0.7184], ["Hf", 0.3229, 0.5128, 0.6907], ["O", 0.1663, 0.8264, 0.6689], ["N", 0.0066, 0.2113, 0.8697], ["N", 0.5942, 0.0527, 0.8685], ["Hf", 0.6593, 0.6779, 0.6872], ["Hf", 0.3602, 0.8495, 0.7986], ["N", 0.2009, 0.3252, 0.8141], ["N", 0.4646, 0.737, 0.7962], ["O", 0.6582, 0.3302, 0.6659], ["Hf", 0.6761, 0.8998, 0.8081], ["O", 0.0316, 0.4661, 0.8443], ["N", 0.6231, 0.8252, 0.9055], ["O", 0.6275, 0.8084, 0.8505], ["O", 0.1941, 0.828, 0.9575], ["O", 0.0383, 0.0105, 0.6639], ["N", 0.6876, 0.4447, 0.7246], ["Hf", 0.139, 0.4374, 0.876], ["O", 0.3963, 0.2757, 0.7113], ["O", 0.0296, 0.5387, 0.9591], ["Hf", 0.4266, 0.3321, 0.9238], ["Hf", 0.672, 0.0027, 0.6956], ["Hf", 0.9522, 0.4309, 0.8022], ["O", 0.484, 0.5275, 0.6623], ["O", 0.7899, 0.0965, 0.8298], ["N", 0.061, 0.5534, 0.8994], ["Hf", 0.8689, 0.5285, 0.9341], ["N", 0.322, 0.1836, 0.9566], ["O", 0.2153, 0.0012, 0.8979], ["Hf", 0.3764, 0.5191, 0.814], ["Hf", 0.9169, 0.9844, 0.7457], ["Hf", 0.9798, 0.2927, 0.6917], ["N", 0.1389, 0.0718, 0.8415], ["O", 0.7124, 0.3476, 0.9581], ["O", 0.9699, 0.0054, 0.9582], ["Hf", 0.7371, 0.3167, 0.75], ["Hf", 0.214, 0.9833, 0.7535], ["Hf", 0.9997, 0.8334, 0.6903], ["N", 0.2464, 0.7991, 0.7579], ["N", 0.6499, 0.6004, 0.7746], ["N", 0.096, 0.0133, 0.7204], ["O", 0.0159, 0.707, 0.8364], ["O", 0.2595, 0.2932, 0.9003], ["N", 0.1641, 0.3287, 0.6665], ["O", 0.3451, 0.6648, 0.9609], ["O", 0.6748, 0.8488, 0.6659], ["Hf", 0.1984, 0.1735, 0.6899], ["Hf", 0.4976, 0.1833, 0.693], ["O", 0.7738, 0.1133, 0.9633], ["O", 0.556, 0.008, 0.7988], ["Hf", 0.6654, 0.1959, 0.926], ["N", 0.5177, 0.8415, 0.7194], ["N", 0.9873, 0.1367, 0.7776], ["O", 0.7476, 0.6148, 0.8481], ["O", 0.7735, 0.3927, 0.8338], ["Hf", 0.0086, 0.1485, 0.8241], ["Hf", 0.6493, 0.1754, 0.8265], ["O", 0.2473, 0.9738, 0.8007], ["Hf", 0.4411, 0.7722, 0.8742], ["Hf", 0.768, 0.0254, 0.8735], ["Hf", 0.3222, 0.2078, 0.814], ["Hf", 0.8359, 0.4969, 0.6903], ["O", 0.1602, 0.3188, 0.7196], ["O", 0.8737, 0.9188, 0.8235], ["O", 0.9693, 0.4512, 0.6657], ["O", 0.3389, 0.1536, 0.6629], ["Hf", 0.5351, 0.708, 0.7527], ["Hf", 0.8378, 0.6677, 0.7509], ["O", 0.3717, 0.4927, 0.7676], ["O", 0.5026, 0.0421, 0.9571], ["O", 0.7187, 0.8838, 0.7665], ["O", 0.6533, 0.8062, 0.9634], ["Hf", 0.0906, 0.6054, 0.7452], ["N", 0.9921, 0.8565, 0.7712], ["N", 0.8233, 0.6574, 0.6668], ["O", 0.7968, 0.2532, 0.7881], ["O", 0.8669, 0.0982, 0.7153], ["O", 0.3326, 0.6089, 0.907], ["O", 0.4603, 0.158, 0.8368], ["O", 0.5705, 0.5512, 0.9059], ["O", 0.3213, 0.579, 0.8528], ["Hf", 0.5044, 0.6607, 0.9348], ["O", 0.8911, 0.9381, 0.8949], ["O", 0.3441, 0.6816, 0.6662], ["N", 0.4804, 0.182, 0.9087], ["O", 0.1073, 0.4645, 0.7745], ["O", 0.6439, 0.1602, 0.7186], ["Hf", 0.1677, 0.3054, 0.7662], ["O", 0.8224, 0.1602, 0.6643], ["Hf", 0.3366, 0.8179, 0.7021], ["Hf", 0.211, 0.6784, 0.9303], ["Hf", 0.3225, 0.0205, 0.9374], ["O", 0.7759, 0.3767, 0.9021], ["O", 0.5046, 0.0034, 0.6695], ["Hf", 0.9122, 0.5503, 0.8656], ["O", 0.474, 0.4847, 0.9586], ["O", 0.3487, 0.8559, 0.905], ["O", 0.5934, 0.3177, 0.7801], ["O", 0.2247, 0.6025, 0.7146], ["O", 0.8197, 0.6414, 0.9596], ["O", 0.3491, 0.0049, 0.7169], ["N", 0.474, 0.4143, 0.8243], ["Hf", 0.0351, 0.8751, 0.8162], ["Hf", 0.7965, 0.9721, 0.9389], ["N", 0.8081, 0.7924, 0.7185], ["Hf", 0.1035, 0.0987, 0.8856], ["Hf", 0.4911, 0.4039, 0.7484], ["N", 0.3013, 0.2097, 0.7681], ["O", 0.3457, 0.8466, 0.8448], ["N", 0.9847, 0.6705, 0.7168]]}, "definitions": "The barrier for holes is the channel's valence edge less the insulator's, and that for electrons is the insulator's conduction edge less the channel's. By our own rule, the glass's valence edge passes over one filled level for every 20 anions, which in oxides usually puts it 0.2 to 0.7 eV under the highest, and with nitrogen can put it further. Its conduction edge passes over up to as many empty levels that are spread over fewer than ten atoms.", "notes_on_the_results": {"known_limit": "Against 12 measured cases on GaN and SiC, ten of this method's conduction edges were within about 0.8 eV, as often high as low. MgO's was about 3 eV too low, and that of an oxide of Al and Ti 1.5 eV too high. So a change in the barrier for electrons between insulators was no better than predicting none. "}, "run_times": ["r²SCAN and HSE06 on the channel's crystal (4 atoms): 11 s on 16 vCPUs (Intel Xeon).", "melt, quench and vibrations of the glass with PET-MAD, 6 runs (104 atoms): 945 to 2,884 s each on 4 vCPUs (AMD EPYC, Intel Xeon).", "r²SCAN relaxation of the glass in the DFT code, 6 runs (104 atoms): 218 to 362 s each on 16 vCPUs (AMD EPYC, Intel Xeon).", "levels of the glass in the DFT code, once with HSE06 and twice with dielectric-dependent PBE0, 6 runs (104 atoms): 527 to 971 s each on 16 vCPUs (AMD EPYC, Intel Xeon).", "melt and quench of the insulator on the channel with PET-MAD, 10 runs (285 atoms): 756 to 2,100 s each on 16 vCPUs (AMD EPYC, Intel Xeon).", "r²SCAN relaxation of the stack in the DFT code, 10 runs (375 atoms): 430 to 848 s each on 16 vCPUs (AMD EPYC, Intel Xeon)."]}